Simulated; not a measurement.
{"material": "amorphous Y₀.₇P₀.₃O₁.₈ on GaN", "family": "amorphous insulators on GaN and silicon carbide", "design": {"channel": "GaN", "host": "Y", "guest": "P", "share": 0.3, "nitrogen": 0}, "what": "one periodic stack of amorphous Y₀.₇P₀.₃O₁.₈ and GaN(0001), with two interfaces", "formula": "Ga120Y28H18N120O81P12", "method": "Quenched from the melt with the learned potential PET-MAD, and partly relaxed in r²SCAN with the channel's inner planes held. The barriers use this stack's line-up, HSE06 edges for the channel, and dielectric-dependent PBE0 edges for the vibrating glass. The channel is two mirrored halves, whose backs are capped with hydrogen and face each other across a gap.", "check_against_measurements": {"summary": "Barriers for holes were compared with 18 photoemission values from three groups, mostly of simple oxides on GaN. A change of insulator within one group's values was 0.63 eV off, against 1.03 eV for predicting no change, but among the metal oxides alone it was hardly better than predicting no change. Barriers for electrons failed the same check (1.6 eV off, no better than no change), and oxynitrides, the interface's own dipole and the other properties are unchecked.", "properties": {"barrier for holes": {"bar": "missed, with an error in a change of 0.63 eV, where 0.5 was allowed and predicting no change gives 1.03", "least_change_taken_as_resolved": "0.65 eV"}}, "failed": {"barrier for electrons": "an error in a change of 1.63 eV, against a bar of 0.50 and 1.60 for predicting no change"}}, "known_limit": "Against 12 measured cases on GaN and SiC, ten of this method's conduction edges were within about 0.8 eV, as often high as low. MgO's was about 3 eV too low, and that of an oxide of Al and Ti 1.5 eV too high. So a change in the barrier for electrons between insulators was no better than predicting none.", "caveats": ["By our own rule, a cell is partly crystallised if its cations' strongest Bragg peak is over half a perfect crystal's. Glassy ones have 0.15 to 0.4 of it, and some lie between.", "The hybrid's gaps of these glasses can miss those of real films by about 2 eV either way. Silica's is 9.9 eV against a measured 8.9 (Afanas'ev and Stesmans, 2000), and MgO's barriers on GaN are 2.3 eV for holes and 0.1 for electrons, against a measured 1.2 and 2.8 (Supardan and colleagues, 2019)."], "quench_ps": 13.8, "partly_crystallised": false, "strongest_bragg_peak_of_the_cations": 0.24, "barriers_ev": {"electrons": 2.655, "holes": 1.25}, "r2scan_gap_at_one_k_point_ev": 2.273, "largest_force_left_ev_angstrom": 0.054, "structure_from_learned_potential": {"lattice_angstrom": [[9.567, 5.524, 0.0], [-9.567, 5.524, 0.0], [0.0, 0.0, 47.084]], "sites_fractional": [["Ga", 0.9907, 0.5017, 0.5964], ["Ga", 0.1709, 0.8375, 0.5986], ["Ga", 0.005, 0.0067, 0.5966], ["Ga", 0.1526, 0.3286, 0.5918], ["Ga", 0.316, 0.6514, 0.5971], ["Ga", 0.3314, 0.1711, 0.5935], ["Ga", 0.501, 0.5018, 0.5938], ["Ga", 0.6661, 0.83, 0.595], ["Ga", 0.504, 0.9989, 0.5975], ["Ga", 0.6653, 0.3301, 0.5959], ["Ga", 0.8382, 0.6692, 0.5983], ["Ga", 0.8594, 0.1828, 0.5961], ["N", 0.1601, 0.669, 0.5827], ["N", 0.3375, 0.0047, 0.5832], ["N", 0.1655, 0.1666, 0.5806], ["N", 0.3289, 0.4939, 0.5821], ["N", 0.4933, 0.8242, 0.5841], ["N", 0.4992, 0.334, 0.5818], ["N", 0.6713, 0.6669, 0.5818], ["N", 0.8349, 0.0015, 0.5841], ["N", 0.6759, 0.1653, 0.5842], ["N", 0.826, 0.5011, 0.5821], ["N", 0.0032, 0.8384, 0.584], ["N", 1.0, 0.3492, 0.5777], ["Ga", 0.165, 0.6665, 0.5414], ["Ga", 0.3334, 0.9996, 0.5413], ["Ga", 0.1663, 0.1659, 0.5397], ["Ga", 0.3328, 0.4999, 0.5405], ["Ga", 0.4985, 0.8318, 0.5417], ["Ga", 0.5004, 0.3336, 0.5404], ["Ga", 0.6687, 0.6667, 0.5406], ["Ga", 0.8339, 0.0006, 0.5413], ["Ga", 0.6683, 0.1665, 0.5418], ["Ga", 0.8329, 0.5005, 0.5411], ["Ga", 0.0005, 0.8334, 0.5419], ["Ga", 0.9991, 0.3353, 0.5385], ["N", 0.0, 0.5, 0.5272], ["N", 0.1667, 0.8333, 0.5272], ["N", 0.0, 0.0, 0.5272], ["N", 0.1667, 0.3333, 0.5272], ["N", 0.3333, 0.6667, 0.5272], ["N", 0.3333, 0.1667, 0.5272], ["N", 0.5, 0.5, 0.5272], ["N", 0.6667, 0.8333, 0.5272], ["N", 0.5, 0.0, 0.5272], ["N", 0.6667, 0.3333, 0.5272], ["N", 0.8333, 0.6667, 0.5272], ["N", 0.8333, 0.1667, 0.5272], ["Ga", 0.0, 0.5, 0.4856], ["Ga", 0.1667, 0.8333, 0.4856], ["Ga", 0.0, 0.0, 0.4856], ["Ga", 0.1667, 0.3333, 0.4856], ["Ga", 0.3333, 0.6667, 0.4856], ["Ga", 0.3333, 0.1667, 0.4856], ["Ga", 0.5, 0.5, 0.4856], ["Ga", 0.6667, 0.8333, 0.4856], ["Ga", 0.5, 0.0, 0.4856], ["Ga", 0.6667, 0.3333, 0.4856], ["Ga", 0.8333, 0.6667, 0.4856], ["Ga", 0.8333, 0.1667, 0.4856], ["N", 0.1667, 0.6667, 0.472], ["N", 0.3333, 1.0, 0.472], ["N", 0.1667, 0.1667, 0.472], ["N", 0.3333, 0.5, 0.472], ["N", 0.5, 0.8333, 0.472], ["N", 0.5, 0.3333, 0.472], ["N", 0.6667, 0.6667, 0.472], ["N", 0.8333, 1.0, 0.472], ["N", 0.6667, 0.1667, 0.472], ["N", 0.8333, 0.5, 0.472], ["N", 0.0, 0.8333, 0.472], ["N", 1.0, 0.3333, 0.472], ["Ga", 0.1667, 0.6667, 0.4304], ["Ga", 0.3333, 1.0, 0.4304], ["Ga", 0.1667, 0.1667, 0.4304], ["Ga", 0.3333, 0.5, 0.4304], ["Ga", 0.5, 0.8333, 0.4304], ["Ga", 0.5, 0.3333, 0.4304], ["Ga", 0.6667, 0.6667, 0.4304], ["Ga", 0.8333, 1.0, 0.4304], ["Ga", 0.6667, 0.1667, 0.4304], ["Ga", 0.8333, 0.5, 0.4304], ["Ga", 0.0, 0.8333, 0.4304], ["Ga", 1.0, 0.3333, 0.4304], ["N", 0.0, 0.5, 0.4168], ["N", 0.1667, 0.8333, 0.4168], ["N", 0.0, 0.0, 0.4168], ["N", 0.1667, 0.3333, 0.4168], ["N", 0.3333, 0.6667, 0.4168], ["N", 0.3333, 0.1667, 0.4168], ["N", 0.5, 0.5, 0.4168], ["N", 0.6667, 0.8333, 0.4168], ["N", 0.5, 0.0, 0.4168], ["N", 0.6667, 0.3333, 0.4168], ["N", 0.8333, 0.6667, 0.4168], ["N", 0.8333, 0.1667, 0.4168], ["Ga", 0.0, 0.5, 0.3753], ["Ga", 0.1667, 0.8333, 0.3753], ["Ga", 0.0, 0.0, 0.3753], ["Ga", 0.1667, 0.3333, 0.3753], ["Ga", 0.3333, 0.6667, 0.3753], ["Ga", 0.3333, 0.1667, 0.3753], ["Ga", 0.5, 0.5, 0.3753], ["Ga", 0.6667, 0.8333, 0.3753], ["Ga", 0.5, 0.0, 0.3753], ["Ga", 0.6667, 0.3333, 0.3753], ["Ga", 0.8333, 0.6667, 0.3753], ["Ga", 0.8333, 0.1667, 0.3753], ["N", 0.1667, 0.6667, 0.3617], ["N", 0.3333, 1.0, 0.3617], ["N", 0.1667, 0.1667, 0.3617], ["N", 0.3333, 0.5, 0.3617], ["N", 0.5, 0.8333, 0.3617], ["N", 0.5, 0.3333, 0.3617], ["N", 0.6667, 0.6667, 0.3617], ["N", 0.8333, 1.0, 0.3617], ["N", 0.6667, 0.1667, 0.3617], ["N", 0.8333, 0.5, 0.3617], ["N", 0.0, 0.8333, 0.3617], ["N", 1.0, 0.3333, 0.3617], ["H", 0.3333, 1.0, 0.34], ["H", 0.1667, 0.1667, 0.34], ["H", 0.3333, 0.5, 0.34], ["H", 0.5, 0.8333, 0.34], ["H", 0.6667, 0.6667, 0.34], ["H", 0.6667, 0.1667, 0.34], ["H", 0.8333, 0.5, 0.34], ["H", 0.0, 0.8333, 0.34], ["H", 1.0, 0.3333, 0.34], ["Ga", 0.0067, 0.5071, 0.0072], ["Ga", 0.1725, 0.8422, 0.9978], ["Ga", 0.0056, 0.006, 0.0021], ["Ga", 0.1744, 0.3378, 0.0001], ["Ga", 0.336, 0.668, 0.9985], ["Ga", 0.347, 0.1853, 0.001], ["Ga", 0.4924, 0.4787, 0.9999], ["Ga", 0.6649, 0.8304, 0.9993], ["Ga", 0.5038, 0.0052, 0.9983], ["Ga", 0.6817, 0.3368, 0.0001], ["Ga", 0.8392, 0.6738, 0.9993], ["Ga", 0.8389, 0.1671, 0.002], ["N", 0.1725, 0.6754, 0.0138], ["N", 0.3387, 0.0099, 0.0125], ["N", 0.1721, 0.1718, 0.0144], ["N", 0.338, 0.501, 0.0134], ["N", 0.5011, 0.836, 0.0126], ["N", 0.5202, 0.3355, 0.0166], ["N", 0.6616, 0.6594, 0.0113], ["N", 0.8337, 0.9974, 0.0138], ["N", 0.674, 0.1671, 0.0138], ["N", 0.8409, 0.5083, 0.0146], ["N", 0.0053, 0.8397, 0.0137], ["N", 0.0054, 0.3374, 0.0139], ["Ga", 0.1696, 0.6702, 0.0556], ["Ga", 0.3343, 0.0015, 0.0543], ["Ga", 0.1678, 0.1673, 0.0556], ["Ga", 0.3343, 0.5005, 0.0549], ["Ga", 0.5002, 0.8341, 0.0543], ["Ga", 0.5024, 0.3337, 0.0565], ["Ga", 0.6655, 0.6651, 0.0541], ["Ga", 0.8327, 0.9987, 0.0555], ["Ga", 0.6665, 0.1664, 0.0551], ["Ga", 0.8322, 0.5007, 0.056], ["Ga", 0.0012, 0.8339, 0.055], ["Ga", 0.0009, 0.3327, 0.0561], ["N", 0.0, 0.5, 0.0688], ["N", 0.1667, 0.8333, 0.0688], ["N", 0.0, 0.0, 0.0688], ["N", 0.1667, 0.3333, 0.0688], ["N", 0.3333, 0.6667, 0.0688], ["N", 0.3333, 0.1667, 0.0688], ["N", 0.5, 0.5, 0.0688], ["N", 0.6667, 0.8333, 0.0688], ["N", 0.5, 0.0, 0.0688], ["N", 0.6667, 0.3333, 0.0688], ["N", 0.8333, 0.6667, 0.0688], ["N", 0.8333, 0.1667, 0.0688], ["Ga", 0.0, 0.5, 0.1103], ["Ga", 0.1667, 0.8333, 0.1103], ["Ga", 0.0, 0.0, 0.1103], ["Ga", 0.1667, 0.3333, 0.1103], ["Ga", 0.3333, 0.6667, 0.1103], ["Ga", 0.3333, 0.1667, 0.1103], ["Ga", 0.5, 0.5, 0.1103], ["Ga", 0.6667, 0.8333, 0.1103], ["Ga", 0.5, 0.0, 0.1103], ["Ga", 0.6667, 0.3333, 0.1103], ["Ga", 0.8333, 0.6667, 0.1103], ["Ga", 0.8333, 0.1667, 0.1103], ["N", 0.1667, 0.6667, 0.1239], ["N", 0.3333, 1.0, 0.1239], ["N", 0.1667, 0.1667, 0.1239], ["N", 0.3333, 0.5, 0.1239], ["N", 0.5, 0.8333, 0.1239], ["N", 0.5, 0.3333, 0.1239], ["N", 0.6667, 0.6667, 0.1239], ["N", 0.8333, 1.0, 0.1239], ["N", 0.6667, 0.1667, 0.1239], ["N", 0.8333, 0.5, 0.1239], ["N", 0.0, 0.8333, 0.1239], ["N", 1.0, 0.3333, 0.1239], ["Ga", 0.1667, 0.6667, 0.1655], ["Ga", 0.3333, 1.0, 0.1655], ["Ga", 0.1667, 0.1667, 0.1655], ["Ga", 0.3333, 0.5, 0.1655], ["Ga", 0.5, 0.8333, 0.1655], ["Ga", 0.5, 0.3333, 0.1655], ["Ga", 0.6667, 0.6667, 0.1655], ["Ga", 0.8333, 1.0, 0.1655], ["Ga", 0.6667, 0.1667, 0.1655], ["Ga", 0.8333, 0.5, 0.1655], ["Ga", 0.0, 0.8333, 0.1655], ["Ga", 1.0, 0.3333, 0.1655], ["N", 0.0, 0.5, 0.1791], ["N", 0.1667, 0.8333, 0.1791], ["N", 0.0, 0.0, 0.1791], ["N", 0.1667, 0.3333, 0.1791], ["N", 0.3333, 0.6667, 0.1791], ["N", 0.3333, 0.1667, 0.1791], ["N", 0.5, 0.5, 0.1791], ["N", 0.6667, 0.8333, 0.1791], ["N", 0.5, 0.0, 0.1791], ["N", 0.6667, 0.3333, 0.1791], ["N", 0.8333, 0.6667, 0.1791], ["N", 0.8333, 0.1667, 0.1791], ["Ga", 0.0, 0.5, 0.2206], ["Ga", 0.1667, 0.8333, 0.2206], ["Ga", 0.0, 0.0, 0.2206], ["Ga", 0.1667, 0.3333, 0.2206], ["Ga", 0.3333, 0.6667, 0.2206], ["Ga", 0.3333, 0.1667, 0.2206], ["Ga", 0.5, 0.5, 0.2206], ["Ga", 0.6667, 0.8333, 0.2206], ["Ga", 0.5, 0.0, 0.2206], ["Ga", 0.6667, 0.3333, 0.2206], ["Ga", 0.8333, 0.6667, 0.2206], ["Ga", 0.8333, 0.1667, 0.2206], ["N", 0.1667, 0.6667, 0.2342], ["N", 0.3333, 1.0, 0.2342], ["N", 0.1667, 0.1667, 0.2342], ["N", 0.3333, 0.5, 0.2342], ["N", 0.5, 0.8333, 0.2342], ["N", 0.5, 0.3333, 0.2342], ["N", 0.6667, 0.6667, 0.2342], ["N", 0.8333, 1.0, 0.2342], ["N", 0.6667, 0.1667, 0.2342], ["N", 0.8333, 0.5, 0.2342], ["N", 0.0, 0.8333, 0.2342], ["N", 1.0, 0.3333, 0.2342], ["H", 0.3333, 1.0, 0.2559], ["H", 0.1667, 0.1667, 0.2559], ["H", 0.3333, 0.5, 0.2559], ["H", 0.5, 0.8333, 0.2559], ["H", 0.6667, 0.6667, 0.2559], ["H", 0.6667, 0.1667, 0.2559], ["H", 0.8333, 0.5, 0.2559], ["H", 0.0, 0.8333, 0.2559], ["H", 1.0, 0.3333, 0.2559], ["O", 0.5931, 0.4648, 0.9182], ["O", 0.7152, 0.158, 0.8346], ["O", 0.932, 0.4448, 0.6336], ["Y", 0.3432, 0.794, 0.6606], ["P", 0.7896, 0.5722, 0.8324], ["Y", 0.6087, 0.257, 0.8676], ["O", 0.1391, 0.7236, 0.6884], ["O", 0.1863, 0.1549, 0.7976], ["Y", 0.9035, 0.3481, 0.7404], ["O", 0.8727, 0.6685, 0.6372], ["O", 0.104, 0.3285, 0.7456], ["O", 0.7643, 0.987, 0.8595], ["P", 0.8646, 0.6949, 0.7392], ["P", 0.3887, 0.968, 0.8356], ["O", 0.1272, 0.4895, 0.889], ["O", 0.353, 0.7923, 0.9019], ["O", 0.6248, 0.3099, 0.6339], ["Y", 0.0833, 0.3277, 0.8013], ["O", 0.196, 0.9448, 0.7775], ["O", 0.3916, 0.3246, 0.9716], ["O", 0.9638, 0.2248, 0.8437], ["O", 0.7607, 0.5734, 0.8645], ["O", 0.8041, 0.3664, 0.8974], ["O", 0.763, 0.7561, 0.7447], ["Y", 0.5451, 0.5396, 0.8801], ["O", 0.549, 0.9919, 0.7698], ["O", 0.5233, 0.1749, 0.9119], ["P", 0.0086, 0.1769, 0.9492], ["P", 0.5894, 0.6632, 0.651], ["P", 0.1029, 0.5903, 0.7045], ["O", 0.0524, 0.0211, 0.6377], ["O", 0.6769, 0.636, 0.6735], ["O", 0.9596, 0.4673, 0.6934], ["Y", 0.793, 0.522, 0.9312], ["O", 0.1335, 0.3114, 0.961], ["O", 0.872, 0.169, 0.9616], ["Y", 0.3084, 0.5967, 0.9194], ["Y", 0.0727, 0.3942, 0.6553], ["P", 0.8285, 0.0639, 0.6901], ["O", 0.9551, 0.7722, 0.7138], ["O", 0.8653, 0.6932, 0.9616], ["O", 0.0116, 0.0466, 0.9618], ["Y", 0.3515, 0.9549, 0.9263], ["Y", 0.5494, 0.3625, 0.735], ["P", 0.6815, 0.8449, 0.9279], ["O", 0.4651, 0.5105, 0.7262], ["O", 0.4836, 0.6686, 0.857], ["O", 0.4972, 0.7991, 0.7373], ["O", 0.1811, 0.8634, 0.9598], ["O", 0.9343, 0.7148, 0.7685], ["O", 0.3088, 0.201, 0.6348], ["O", 0.1391, 0.5485, 0.8107], ["O", 0.6756, 0.9451, 0.6923], ["Y", 0.0871, 0.1511, 0.7213], ["Y", 0.4578, 0.1398, 0.6614], ["O", 0.888, 0.3179, 0.7839], ["O", 0.8156, 0.8524, 0.9183], ["Y", 0.5818, 0.0427, 0.7216], ["O", 0.7729, 0.539, 0.7317], ["O", 0.9856, 0.682, 0.9082], ["O", 0.2496, 0.3857, 0.8372], ["O", 0.2487, 0.5938, 0.6337], ["Y", 0.0244, 0.8286, 0.6667], ["Y", 0.1372, 0.3113, 0.8772], ["O", 0.5913, 0.2984, 0.6914], ["Y", 0.3587, 0.6205, 0.8195], ["Y", 0.119, 0.7258, 0.7953], ["Y", 0.7002, 0.1813, 0.9333], ["P", 0.1779, 0.1383, 0.6548], ["O", 0.4484, 0.1074, 0.8186], ["O", 0.4549, 0.8755, 0.8288], ["O", 0.6621, 0.834, 0.9602], ["O", 0.0148, 0.0097, 0.7611], ["O", 0.3294, 0.4114, 0.903], ["O", 0.1898, 0.8469, 0.6376], ["Y", 0.6092, 0.7146, 0.7105], ["Y", 0.2981, 0.529, 0.7458], ["O", 0.7364, 0.6553, 0.8155], ["O", 0.7244, 0.4159, 0.8247], ["O", 0.0075, 0.178, 0.9174], ["O", 0.67, 0.9722, 0.9169], ["O", 0.58, 0.7871, 0.7867], ["Y", 0.9845, 0.5544, 0.8754], ["O", 0.4762, 0.3401, 0.8576], ["O", 0.8371, 0.041, 0.8081], ["O", 0.261, 0.1562, 0.7461], ["O", 0.2314, 0.8731, 0.8321], ["O", 0.2076, 0.0598, 0.6787], ["O", 0.4896, 0.6925, 0.6689], ["O", 0.5172, 0.0355, 0.9603], ["O", 0.3384, 0.7412, 0.7775], ["Y", 0.3907, 0.276, 0.9259], ["O", 0.9511, 0.6425, 0.8299], ["O", 0.0246, 0.2392, 0.622], ["O", 0.4222, 0.9741, 0.6921], ["O", 0.557, 0.7172, 0.9129], ["O", 0.4406, 0.0187, 0.8665], ["P", 0.4936, 0.8348, 0.7696], ["O", 0.8564, 0.1747, 0.6683], ["Y", 0.7707, 0.4599, 0.6622], ["Y", 0.538, 0.8674, 0.8743], ["P", 0.1698, 0.0629, 0.7714], ["O", 0.9237, 0.9991, 0.69], ["O", 0.5335, 0.3304, 0.7798], ["Y", 0.3937, 0.3176, 0.8137], ["O", 0.0938, 0.5897, 0.7372], ["O", 0.737, 0.3522, 0.9628], ["O", 0.5103, 0.5307, 0.6331], ["O", 0.673, 0.2431, 0.7435], ["O", 0.3346, 0.4674, 0.7862], ["O", 0.6833, 0.7962, 0.6337], ["O", 0.3011, 0.6364, 0.9619], ["P", 0.816, 0.0986, 0.8368], ["Y", 0.0202, 0.8711, 0.9317], ["O", 0.4865, 0.9837, 0.6359], ["Y", 0.6574, 0.2302, 0.792], ["Y", 0.8097, 0.8447, 0.7887], ["O", 0.162, 0.2507, 0.6707], ["O", 0.215, 0.5512, 0.6965], ["O", 0.224, 0.0548, 0.918], ["O", 0.856, 0.1377, 0.7204]]}, "structure_after_r2scan": {"lattice_angstrom": [[9.567, 5.524, 0.0], [-9.567, 5.524, 0.0], [0.0, 0.0, 47.084]], "sites_fractional": [["Ga", 0.9885, 0.499, 0.5966], ["Ga", 0.1684, 0.8353, 0.5986], ["Ga", 0.0028, 0.0046, 0.5968], ["Ga", 0.1512, 0.327, 0.5921], ["Ga", 0.3132, 0.649, 0.5971], ["Ga", 0.3293, 0.1697, 0.5938], ["Ga", 0.499, 0.5003, 0.5935], ["Ga", 0.6635, 0.8279, 0.5951], ["Ga", 0.5014, 0.9969, 0.5976], ["Ga", 0.6629, 0.3277, 0.5959], ["Ga", 0.8361, 0.6671, 0.5982], ["Ga", 0.8567, 0.1806, 0.5963], ["N", 0.1579, 0.667, 0.5826], ["N", 0.3352, 0.0036, 0.5833], ["N", 0.1635, 0.1648, 0.5807], ["N", 0.327, 0.4923, 0.582], ["N", 0.4913, 0.8226, 0.5841], ["N", 0.497, 0.3324, 0.5818], ["N", 0.6695, 0.6656, 0.5817], ["N", 0.8329, 0.9995, 0.5842], ["N", 0.6736, 0.1632, 0.5842], ["N", 0.8241, 0.4989, 0.5821], ["N", 0.0012, 0.8366, 0.584], ["N", 0.9981, 0.3465, 0.5779], ["Ga", 0.1646, 0.6663, 0.5414], ["Ga", 0.3331, 0.9995, 0.5415], ["Ga", 0.1661, 0.1659, 0.5398], ["Ga", 0.3324, 0.4997, 0.5405], ["Ga", 0.4981, 0.8315, 0.5418], ["Ga", 0.5001, 0.3333, 0.5404], ["Ga", 0.6686, 0.6666, 0.5407], ["Ga", 0.8337, 0.0003, 0.5414], ["Ga", 0.6682, 0.1662, 0.5419], ["Ga", 0.8327, 0.5002, 0.5412], ["Ga", 0.0003, 0.8333, 0.542], ["Ga", 0.999, 0.3353, 0.5386], ["N", 0.0, 0.5, 0.5272], ["N", 0.1667, 0.8333, 0.5272], ["N", 0.0, 0.0, 0.5272], ["N", 0.1667, 0.3333, 0.5272], ["N", 0.3333, 0.6667, 0.5272], ["N", 0.3333, 0.1667, 0.5272], ["N", 0.5, 0.5, 0.5272], ["N", 0.6667, 0.8333, 0.5272], ["N", 0.5, 0.0, 0.5272], ["N", 0.6667, 0.3333, 0.5272], ["N", 0.8333, 0.6667, 0.5272], ["N", 0.8333, 0.1667, 0.5272], ["Ga", 0.0, 0.5, 0.4856], ["Ga", 0.1667, 0.8333, 0.4856], ["Ga", 0.0, 0.0, 0.4856], ["Ga", 0.1667, 0.3333, 0.4856], ["Ga", 0.3333, 0.6667, 0.4856], ["Ga", 0.3333, 0.1667, 0.4856], ["Ga", 0.5, 0.5, 0.4856], ["Ga", 0.6667, 0.8333, 0.4856], ["Ga", 0.5, 0.0, 0.4856], ["Ga", 0.6667, 0.3333, 0.4856], ["Ga", 0.8333, 0.6667, 0.4856], ["Ga", 0.8333, 0.1667, 0.4856], ["N", 0.1667, 0.6667, 0.472], ["N", 0.3333, 1.0, 0.472], ["N", 0.1667, 0.1667, 0.472], ["N", 0.3333, 0.5, 0.472], ["N", 0.5, 0.8333, 0.472], ["N", 0.5, 0.3333, 0.472], ["N", 0.6667, 0.6667, 0.472], ["N", 0.8333, 1.0, 0.472], ["N", 0.6667, 0.1667, 0.472], ["N", 0.8333, 0.5, 0.472], ["N", 0.0, 0.8333, 0.472], ["N", 1.0, 0.3333, 0.472], ["Ga", 0.1667, 0.6667, 0.4304], ["Ga", 0.3333, 1.0, 0.4304], ["Ga", 0.1667, 0.1667, 0.4304], ["Ga", 0.3333, 0.5, 0.4304], ["Ga", 0.5, 0.8333, 0.4304], ["Ga", 0.5, 0.3333, 0.4304], ["Ga", 0.6667, 0.6667, 0.4304], ["Ga", 0.8333, 1.0, 0.4304], ["Ga", 0.6667, 0.1667, 0.4304], ["Ga", 0.8333, 0.5, 0.4304], ["Ga", 0.0, 0.8333, 0.4304], ["Ga", 1.0, 0.3333, 0.4304], ["N", 0.0, 0.5, 0.4168], ["N", 0.1667, 0.8333, 0.4168], ["N", 0.0, 0.0, 0.4168], ["N", 0.1667, 0.3333, 0.4168], ["N", 0.3333, 0.6667, 0.4168], ["N", 0.3333, 0.1667, 0.4168], ["N", 0.5, 0.5, 0.4168], ["N", 0.6667, 0.8333, 0.4168], ["N", 0.5, 0.0, 0.4168], ["N", 0.6667, 0.3333, 0.4168], ["N", 0.8333, 0.6667, 0.4168], ["N", 0.8333, 0.1667, 0.4168], ["Ga", 0.0, 0.5, 0.3753], ["Ga", 0.1667, 0.8333, 0.3753], ["Ga", 0.0, 0.0, 0.3753], ["Ga", 0.1667, 0.3333, 0.3753], ["Ga", 0.3333, 0.6667, 0.3753], ["Ga", 0.3333, 0.1667, 0.3753], ["Ga", 0.5, 0.5, 0.3753], ["Ga", 0.6667, 0.8333, 0.3753], ["Ga", 0.5, 0.0, 0.3753], ["Ga", 0.6667, 0.3333, 0.3753], ["Ga", 0.8333, 0.6667, 0.3753], ["Ga", 0.8333, 0.1667, 0.3753], ["N", 0.1667, 0.6667, 0.3617], ["N", 0.3333, 1.0, 0.3617], ["N", 0.1667, 0.1667, 0.3617], ["N", 0.3333, 0.5, 0.3617], ["N", 0.5, 0.8333, 0.3617], ["N", 0.5, 0.3333, 0.3617], ["N", 0.6667, 0.6667, 0.3617], ["N", 0.8333, 1.0, 0.3617], ["N", 0.6667, 0.1667, 0.3617], ["N", 0.8333, 0.5, 0.3617], ["N", 0.0, 0.8333, 0.3617], ["N", 1.0, 0.3333, 0.3617], ["H", 0.3333, 1.0, 0.34], ["H", 0.1667, 0.1667, 0.34], ["H", 0.3333, 0.5, 0.34], ["H", 0.5, 0.8333, 0.34], ["H", 0.6667, 0.6667, 0.34], ["H", 0.6667, 0.1667, 0.34], ["H", 0.8333, 0.5, 0.34], ["H", 0.0, 0.8333, 0.34], ["H", 1.0, 0.3333, 0.34], ["Ga", 0.0056, 0.5054, 0.0064], ["Ga", 0.1696, 0.8401, 0.9977], ["Ga", 0.0026, 0.0035, 0.0019], ["Ga", 0.1723, 0.3352, 0.9993], ["Ga", 0.3326, 0.665, 0.9981], ["Ga", 0.3447, 0.1832, 0.0008], ["Ga", 0.4901, 0.4772, 0.9996], ["Ga", 0.6624, 0.8286, 0.9989], ["Ga", 0.501, 0.003, 0.9981], ["Ga", 0.6791, 0.3348, 0.9997], ["Ga", 0.8366, 0.671, 0.9991], ["Ga", 0.836, 0.1652, 0.0018], ["N", 0.1707, 0.674, 0.0138], ["N", 0.3364, 0.0081, 0.0125], ["N", 0.1693, 0.1695, 0.0142], ["N", 0.3354, 0.4982, 0.0133], ["N", 0.4985, 0.8335, 0.0124], ["N", 0.5178, 0.334, 0.0164], ["N", 0.6599, 0.6586, 0.0113], ["N", 0.8311, 0.9956, 0.0137], ["N", 0.6716, 0.1654, 0.0137], ["N", 0.8392, 0.5058, 0.0143], ["N", 0.0024, 0.8376, 0.0136], ["N", 0.0037, 0.3354, 0.0137], ["Ga", 0.1691, 0.6699, 0.0554], ["Ga", 0.334, 0.0014, 0.0541], ["Ga", 0.1674, 0.1671, 0.0554], ["Ga", 0.3339, 0.5001, 0.0547], ["Ga", 0.4997, 0.8337, 0.0541], ["Ga", 0.5023, 0.3336, 0.0563], ["Ga", 0.6651, 0.665, 0.0539], ["Ga", 0.8323, 0.9984, 0.0553], ["Ga", 0.6661, 0.1662, 0.0549], ["Ga", 0.8322, 0.5006, 0.0557], ["Ga", 0.0008, 0.8336, 0.0548], ["Ga", 0.0008, 0.3327, 0.0558], ["N", 0.0, 0.5, 0.0688], ["N", 0.1667, 0.8333, 0.0688], ["N", 0.0, 0.0, 0.0688], ["N", 0.1667, 0.3333, 0.0688], ["N", 0.3333, 0.6667, 0.0688], ["N", 0.3333, 0.1667, 0.0688], ["N", 0.5, 0.5, 0.0688], ["N", 0.6667, 0.8333, 0.0688], ["N", 0.5, 0.0, 0.0688], ["N", 0.6667, 0.3333, 0.0688], ["N", 0.8333, 0.6667, 0.0688], ["N", 0.8333, 0.1667, 0.0688], ["Ga", 0.0, 0.5, 0.1103], ["Ga", 0.1667, 0.8333, 0.1103], ["Ga", 0.0, 0.0, 0.1103], ["Ga", 0.1667, 0.3333, 0.1103], ["Ga", 0.3333, 0.6667, 0.1103], ["Ga", 0.3333, 0.1667, 0.1103], ["Ga", 0.5, 0.5, 0.1103], ["Ga", 0.6667, 0.8333, 0.1103], ["Ga", 0.5, 0.0, 0.1103], ["Ga", 0.6667, 0.3333, 0.1103], ["Ga", 0.8333, 0.6667, 0.1103], ["Ga", 0.8333, 0.1667, 0.1103], ["N", 0.1667, 0.6667, 0.1239], ["N", 0.3333, 1.0, 0.1239], ["N", 0.1667, 0.1667, 0.1239], ["N", 0.3333, 0.5, 0.1239], ["N", 0.5, 0.8333, 0.1239], ["N", 0.5, 0.3333, 0.1239], ["N", 0.6667, 0.6667, 0.1239], ["N", 0.8333, 1.0, 0.1239], ["N", 0.6667, 0.1667, 0.1239], ["N", 0.8333, 0.5, 0.1239], ["N", 0.0, 0.8333, 0.1239], ["N", 1.0, 0.3333, 0.1239], ["Ga", 0.1667, 0.6667, 0.1655], ["Ga", 0.3333, 1.0, 0.1655], ["Ga", 0.1667, 0.1667, 0.1655], ["Ga", 0.3333, 0.5, 0.1655], ["Ga", 0.5, 0.8333, 0.1655], ["Ga", 0.5, 0.3333, 0.1655], ["Ga", 0.6667, 0.6667, 0.1655], ["Ga", 0.8333, 1.0, 0.1655], ["Ga", 0.6667, 0.1667, 0.1655], ["Ga", 0.8333, 0.5, 0.1655], ["Ga", 0.0, 0.8333, 0.1655], ["Ga", 1.0, 0.3333, 0.1655], ["N", 0.0, 0.5, 0.1791], ["N", 0.1667, 0.8333, 0.1791], ["N", 0.0, 0.0, 0.1791], ["N", 0.1667, 0.3333, 0.1791], ["N", 0.3333, 0.6667, 0.1791], ["N", 0.3333, 0.1667, 0.1791], ["N", 0.5, 0.5, 0.1791], ["N", 0.6667, 0.8333, 0.1791], ["N", 0.5, 0.0, 0.1791], ["N", 0.6667, 0.3333, 0.1791], ["N", 0.8333, 0.6667, 0.1791], ["N", 0.8333, 0.1667, 0.1791], ["Ga", 0.0, 0.5, 0.2206], ["Ga", 0.1667, 0.8333, 0.2206], ["Ga", 0.0, 0.0, 0.2206], ["Ga", 0.1667, 0.3333, 0.2206], ["Ga", 0.3333, 0.6667, 0.2206], ["Ga", 0.3333, 0.1667, 0.2206], ["Ga", 0.5, 0.5, 0.2206], ["Ga", 0.6667, 0.8333, 0.2206], ["Ga", 0.5, 0.0, 0.2206], ["Ga", 0.6667, 0.3333, 0.2206], ["Ga", 0.8333, 0.6667, 0.2206], ["Ga", 0.8333, 0.1667, 0.2206], ["N", 0.1667, 0.6667, 0.2342], ["N", 0.3333, 1.0, 0.2342], ["N", 0.1667, 0.1667, 0.2342], ["N", 0.3333, 0.5, 0.2342], ["N", 0.5, 0.8333, 0.2342], ["N", 0.5, 0.3333, 0.2342], ["N", 0.6667, 0.6667, 0.2342], ["N", 0.8333, 1.0, 0.2342], ["N", 0.6667, 0.1667, 0.2342], ["N", 0.8333, 0.5, 0.2342], ["N", 0.0, 0.8333, 0.2342], ["N", 1.0, 0.3333, 0.2342], ["H", 0.3333, 1.0, 0.2559], ["H", 0.1667, 0.1667, 0.2559], ["H", 0.3333, 0.5, 0.2559], ["H", 0.5, 0.8333, 0.2559], ["H", 0.6667, 0.6667, 0.2559], ["H", 0.6667, 0.1667, 0.2559], ["H", 0.8333, 0.5, 0.2559], ["H", 0.0, 0.8333, 0.2559], ["H", 1.0, 0.3333, 0.2559], ["O", 0.5783, 0.4567, 0.9179], ["O", 0.6967, 0.1354, 0.8343], ["O", 0.9269, 0.4386, 0.6334], ["Y", 0.3377, 0.789, 0.6607], ["P", 0.7755, 0.5582, 0.8321], ["Y", 0.5907, 0.2431, 0.8669], ["O", 0.135, 0.7185, 0.6889], ["O", 0.1727, 0.1365, 0.7966], ["Y", 0.8832, 0.343, 0.7402], ["O", 0.8666, 0.664, 0.6371], ["O", 0.0865, 0.3203, 0.746], ["O", 0.7461, 0.9579, 0.8561], ["P", 0.8514, 0.6743, 0.74], ["P", 0.3693, 0.9561, 0.8358], ["O", 0.1122, 0.4792, 0.8887], ["O", 0.3419, 0.784, 0.9024], ["O", 0.6196, 0.3043, 0.6337], ["Y", 0.0636, 0.3135, 0.8003], ["O", 0.193, 0.9351, 0.7747], ["O", 0.3867, 0.3205, 0.9713], ["O", 0.9455, 0.2045, 0.8437], ["O", 0.7466, 0.5652, 0.8641], ["O", 0.7891, 0.3578, 0.8969], ["O", 0.7469, 0.7318, 0.7453], ["Y", 0.5306, 0.5289, 0.8796], ["O", 0.5344, 0.9766, 0.7712], ["O", 0.511, 0.1671, 0.9117], ["P", 0.9986, 0.1685, 0.949], ["P", 0.5814, 0.6567, 0.651], ["P", 0.0947, 0.5836, 0.7048], ["O", 0.0459, 0.0148, 0.6378], ["O", 0.6693, 0.6296, 0.6733], ["O", 0.9515, 0.4626, 0.6933], ["Y", 0.7796, 0.5156, 0.9305], ["O", 0.126, 0.3021, 0.9604], ["O", 0.8637, 0.1642, 0.9614], ["Y", 0.2949, 0.5869, 0.9188], ["Y", 0.067, 0.3896, 0.6557], ["P", 0.8168, 0.0546, 0.6901], ["O", 0.9312, 0.7424, 0.7129], ["O", 0.8572, 0.6858, 0.9613], ["O", 0.0012, 0.0383, 0.9617], ["Y", 0.3424, 0.9484, 0.9262], ["Y", 0.5324, 0.3476, 0.7353], ["P", 0.6705, 0.8387, 0.9274], ["O", 0.4528, 0.4998, 0.7263], ["O", 0.4583, 0.6529, 0.8581], ["O", 0.4898, 0.7886, 0.7379], ["O", 0.1729, 0.8589, 0.9598], ["O", 0.9294, 0.7091, 0.7686], ["O", 0.3025, 0.195, 0.6351], ["O", 0.1231, 0.5361, 0.8106], ["O", 0.6645, 0.9344, 0.6919], ["Y", 0.075, 0.1477, 0.7214], ["Y", 0.4537, 0.1361, 0.6619], ["O", 0.8706, 0.3088, 0.7836], ["O", 0.8051, 0.8458, 0.9184], ["Y", 0.5694, 0.0262, 0.7226], ["O", 0.7663, 0.5148, 0.7358], ["O", 0.973, 0.6727, 0.9078], ["O", 0.2306, 0.3707, 0.8365], ["O", 0.244, 0.5895, 0.6336], ["Y", 0.0183, 0.8206, 0.6669], ["Y", 0.1219, 0.3007, 0.8767], ["O", 0.5852, 0.3, 0.691], ["Y", 0.3397, 0.602, 0.8196], ["Y", 0.1087, 0.7166, 0.7952], ["Y", 0.6912, 0.1768, 0.9324], ["P", 0.1714, 0.1311, 0.6551], ["O", 0.4342, 0.097, 0.8195], ["O", 0.4292, 0.8586, 0.8288], ["O", 0.6508, 0.8302, 0.9598], ["O", 0.0049, 0.9949, 0.7594], ["O", 0.3145, 0.401, 0.9024], ["O", 0.1826, 0.8391, 0.6376], ["Y", 0.5982, 0.7026, 0.7105], ["Y", 0.2846, 0.5183, 0.7459], ["O", 0.7205, 0.637, 0.8144], ["O", 0.7118, 0.4011, 0.8256], ["O", 0.9953, 0.1683, 0.9172], ["O", 0.6597, 0.9657, 0.9158], ["O", 0.5693, 0.7734, 0.7875], ["Y", 0.9696, 0.5436, 0.875], ["O", 0.4618, 0.3299, 0.8572], ["O", 0.8278, 0.0329, 0.8058], ["O", 0.2503, 0.1497, 0.745], ["O", 0.2115, 0.8678, 0.8321], ["O", 0.2006, 0.0513, 0.6786], ["O", 0.4801, 0.6829, 0.669], ["O", 0.5101, 0.0317, 0.9602], ["O", 0.3267, 0.7238, 0.7773], ["Y", 0.3768, 0.2677, 0.9255], ["O", 0.9368, 0.6296, 0.8296], ["O", 0.0239, 0.2376, 0.6222], ["O", 0.4164, 0.9692, 0.692], ["O", 0.5462, 0.7099, 0.9128], ["O", 0.4223, 0.0048, 0.8668], ["P", 0.4826, 0.8208, 0.7704], ["O", 0.8485, 0.1652, 0.6681], ["Y", 0.7629, 0.4555, 0.662], ["Y", 0.5224, 0.8566, 0.8736], ["P", 0.1602, 0.0499, 0.7698], ["O", 0.9135, 0.9911, 0.691], ["O", 0.5182, 0.3162, 0.7801], ["Y", 0.3758, 0.3033, 0.8131], ["O", 0.0848, 0.5829, 0.7374], ["O", 0.7297, 0.3479, 0.9622], ["O", 0.5047, 0.5252, 0.6328], ["O", 0.6523, 0.2254, 0.7437], ["O", 0.3168, 0.4506, 0.786], ["O", 0.6736, 0.7906, 0.6338], ["O", 0.2875, 0.6229, 0.9619], ["P", 0.8, 0.0788, 0.8354], ["Y", 0.0102, 0.8631, 0.9311], ["O", 0.4798, 0.9785, 0.6359], ["Y", 0.641, 0.2154, 0.792], ["Y", 0.799, 0.8303, 0.7885], ["O", 0.1549, 0.2427, 0.6712], ["O", 0.2054, 0.5421, 0.6969], ["O", 0.2126, 0.0458, 0.9179], ["O", 0.8393, 0.1293, 0.7203]]}, "definitions": "The barrier for holes is the channel's valence edge less the insulator's, and that for electrons is the insulator's conduction edge less the channel's. By our own rule, the glass's valence edge passes over one filled level for every 20 anions, which in oxides usually puts it 0.2 to 0.7 eV under the highest, and with nitrogen can put it further. Its conduction edge passes over up to as many empty levels that are spread over fewer than ten atoms.", "run_times": ["r²SCAN and HSE06 on the channel's crystal (4 atoms): 11 s on 16 vCPUs (Intel Xeon).", "melt, quench and vibrations of the glass with PET-MAD, 6 runs (101 atoms): 1,452 to 2,289 s each on 4 vCPUs (AMD EPYC).", "r²SCAN relaxation of the glass in the DFT code, 6 runs (101 atoms): 129 to 437 s each on 16 vCPUs (AMD EPYC).", "levels of the glass in the DFT code, once with HSE06 and twice with dielectric-dependent PBE0, 6 runs (101 atoms): 184 to 382 s each on 16 vCPUs (AMD EPYC).", "melt and quench of the insulator on the channel with PET-MAD, 10 runs (289 atoms): 930 to 1,934 s each on 16 vCPUs (AMD EPYC, Intel Xeon).", "r²SCAN relaxation of the stack in the DFT code, 10 runs (379 atoms): 433 to 1,016 s each on 16 vCPUs (AMD EPYC, Intel Xeon)."]}